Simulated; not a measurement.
{"formula": "Ti(CO3)2", "space_group": "P2_1/c", "property": "band gap", "method": {"name": "HSE06, without phonons or spin–orbit coupling, but for the values that name the coupling", "program": "dft", "known_error": "In our tests on 25 oxides of early transition metals to which it gave 2 to 4 eV, HSE06 missed the measured gap, mostly an edge of absorption, by 0.4 eV on average, and was usually too wide."}, "notes": ["Coordinates of k are in the reciprocal axes of the conventional cell."], "structure": {"cell": {"a": 4.716, "b": 8.043, "c": 6.383, "beta": 120.23}, "sites": [["Ti", "2a", 0, 0, 0], ["C", "4e", 0.3687, 0.1926, 0.7989], ["O", "4e", 0.2077, 0.0734, 0.8235], ["O", "4e", 0.2385, 0.1622, 0.2451], ["O", "4e", 0.3503, 0.6704, 0.6759]], "relaxed_in": "r²SCAN", "starting_structure": "a calculated one from the Open Quantum Materials Database"}, "values": {"band_gap_eV": 3.53, "gap_type": "indirect", "valence_top_at": "zone-boundary point k = (0.5, 0, 0)", "conduction_bottom_at": "Γ", "least_direct_gap_eV": 3.6, "least_direct_gap_at": "Γ", "band_gap_with_spin_orbit_eV": 3.53}, "ground_state": {"method": "r²SCAN", "program": "dft", "energy_above_hull_meV_per_atom": 47, "band_gap_eV": 2.32, "magnetic_order": "none"}, "notes_on_the_results": {"notes": ["Spin–orbit coupling doesn't change the gap in r²SCAN on this structure, and so is taken not to change HSE06's."]}, "run_times": {"this_property": ["HSE06 single point with band energies (18 atoms, 40 k-points, bands at 3 k-points): 20 s on 16 vCPUs (AMD EPYC).", "r²SCAN+SOC single point with band energies (18 atoms, 40 k-points, with a search for the band edges over many further k-points): 10 s on 16 vCPUs (AMD EPYC).", "Together these used 8.0 vCPU-minutes.", "Of these, the runs added for a study of the band edges with spin–orbit coupling (methods run: r²SCAN+SOC) used 2.7 vCPU-minutes.", "A calculation may also rest on runs that weren't added for it."]}}